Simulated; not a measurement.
{"formula": "CeFe2F8", "space_group": "Cm", "property": "refractive index and optical absorption", "method": {"name": "r²SCAN+U by independent particles, moved to HSE06's gap, without excitons, local fields, phonons or spin–orbit coupling", "program": "dft", "known_error": "We have no test on magnets, and in our tests on 54 other crystals with direct gaps over 1.2 eV, it missed the refractive index measured below the gap by 3% on average."}, "notes": ["Spin–orbit coupling, which is left out, splits a partly filled f shell, and may change the gap and this spectrum markedly.", "HSE06 can hold up moments and open a false gap in a compound that is really a metal, as many with one d electron or a mixed valence are.", "The onsets share the error of HSE06's gap. In our tests on 44 magnetic insulators of 3d metals, HSE06 missed the measured gap, mostly an edge of absorption, by 0.7 eV on average, and was usually too wide.", "Coordinates of k are in the reciprocal axes of the conventional cell.", "The remaining notes are on the crystal's structure and ground state.", "The crystal's structure is within 0.1 Å of space group Fmm2.", "In our tests on five chlorides and bromides, the gap in r²SCAN with a U was up to 1.5 eV too narrow. We have tested no fluoride, whose gap may be several eV too narrow.", "r²SCAN+U can choose the wrong magnetic order, or give one to a crystal that really has none.", "With a U, an order of the d orbitals can distort a crystal far more than it really does."], "caution": "Some of these results are doubtful; see the notes after them.", "structure": {"cell": {"a": 6.982, "b": 7.004, "c": 6.85, "beta": 120.47}, "sites": [["Ce", "2a", 0, 0, 0], ["Fe", "2a", 0.3085, 0, 0.6179], ["Fe", "2a", 0.6888, 0, 0.379], ["F", "2a", 0.0306, 0, 0.6338], ["F", "2a", 0.3659, 0, 0.1478], ["F", "2a", 0.6037, 0, 0.6301], ["F", "2a", 0.7825, 0, 0.1526], ["F", "4b", 0.186, 0.1893, 0.3725], ["F", "4b", 0.4187, 0.2028, 0.8329]], "relaxed_in": "r²SCAN+U (U = 1 eV on Ce and 2.5 eV on Fe)", "starting_structure": "a calculated one from the Open Quantum Materials Database"}, "values": {"refractive_index_at_long_wavelengths": 1.71, "electronic_permittivity": 2.94, "refractive_index_at_589_nm": 1.32, "refractive_index_at_589_nm_by_polarisation": {"along b": 1.12, "perpendicular to the ab plane": 1.29, "along a": 1.53}, "birefringence_at_long_wavelengths": 0.136, "birefringence_at_589_nm": 0.41, "abbe_number": null, "onset_of_direct_absorption_at_1_per_μm_eV": 1.66, "onset_above_band_gap_eV": 0.39, "onset_of_direct_absorption_at_10_per_μm_eV": 1.66, "direct_absorption_at_589_nm_per_μm": 0, "efficiency_of_an_ideal_solar_cell_0.5_μm_thick_by_direct_absorption_percent": 5.3}, "ground_state": {"method": "r²SCAN+U", "program": "dft", "energy_above_hull_meV_per_atom": 53, "magnetic_order": "ferrimagnetic"}, "notes_on_the_results": {"notes": ["Every transition is moved up by 1.35 eV, which makes the least direct gap 1.66 eV, as in HSE06. The band gap in HSE06 is 1.28 eV, and without a phonon or the flip of a spin nothing is absorbed between the two.", "The transition across r²SCAN+U's least direct gap, at a point near k = (0.36, 0.31, 0.32), is forbidden or nearly so: its Kane energy 2|p|²/m is under 0.01 eV. No transition at that point up to 3.0 eV higher has a mean Kane energy of 1 eV. But absorption is strong just above that gap, so the transition across the least direct gap doesn't describe the edge.", "Up to 9 eV, the mean ε₂, smoothed by 0.1 eV, has peaks of 0.41 at 4.3 eV, 0.53 at 5.5 eV, 0.86 at 6.7 eV and 0.89 at 7.8 eV.", "The mean index rises by 0.7085 from 656 to 486 nm, for an Abbe number of 0.5, which doesn't count, since the crystal absorbs at or near those wavelengths.", "Sunlight (AM1.5G) offers 36.4 mA/cm² above the band gap of 1.28 eV, of which a film 500 nm thick on a mirror, with no reflection at its front, absorbs 6.2 by direct transitions. With only the radiative loss of a perfect absorber with that gap, a film's efficiency would be 5.3%. That is as uncertain as the absorption near the edge.", "The shift exceeds the gap that it corrects, so the strength of the absorption near the edge is uncertain. Where that absorption is strong, the index is uncertain too, even at long wavelengths. In a magnet one shift for all transitions is crude, and those within an ion's own shell, which colour many such crystals, are missing. r²SCAN+U misplaces the f levels of Ce, so the transitions from or to them are unreliable.", "The remaining notes are on the crystal's structure and ground state.", "The crystal's relaxation began in space group I-4 with 11 atoms in the primitive cell, and didn't keep that symmetry."]}, "run_times": {"this_property": ["HSE06 single point with band energies (11 atoms, 54 k-points, bands at 13 k-points, spin-polarised): 5.4 min on 16 vCPUs (Intel Xeon).", "r²SCAN+U single point with independent-particle optics, 2 runs (11 atoms, 720 k-points, spin-polarised): 2.9 min (1 k-point for the optics, 36 empty bands) and 42 min (55 empty bands, k·p interpolation between the k-points) on 16 vCPUs (AMD EPYC).", "Together these used 13 vCPU-hours."]}}